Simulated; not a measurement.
{"formula": "Rh5IrZn6", "space_group": "Cmmm", "property": "orbital make-up of the electronic states", "method": {"name": "r²SCAN, with Löwdin's projections of the states", "program": "our DFT code", "known_error": "In our tests on 61 crystals, our DFT code and VASP agreed within 0.05 eV on a centre and 1 point on a share nine times in ten, but another choice of orbitals often changes a share by 10 to 60% of itself, and typically moves a centre by 0.1 eV, or by 0.3 for an early metal's d and 0.7 for a metal's p."}, "notes": ["Our DFT code projects the states on free atoms' orbitals, made orthogonal by Löwdin's method, and our own script averages over energy, so counts and shares are approximate.", "A shell's centre is the mean energy of the middle 80% of its filled states, over all its element's atoms, and its marks are the means around their 10% and 90% points. Its count includes its share of the bonds, so a formally empty shell has one too.", "In our tests against measurement (in arXiv:1505.05245 and arXiv:2007.11150), r²SCAN put the d states of Zn and Cd 1.6 to 3.2 eV too high.", "Energies are from the Fermi level, and states are counted down to −12 eV, or −17 for Zn 3d. A shell may have gaps between its marks, so its centre is a mean and needn't be a level. Weight in a distant band can pull a mark far out, and the centre too.", "Densities of states are of both spins, and are converged to about 5%, except beside narrow peaks and in dips. Those at the Fermi level are averaged over about 0.1 eV, so beside a steep edge they take in its tail.", "The rest of the states lies in shells that aren't named, such as most elements' outer s, or in no orbital, as between the atoms. Most metals' empty p shells aren't projected on, so their neighbours' counts and shares take in part of that weight.", "These states are calculated without spin–orbit coupling, which would split Ir 5d."], "structure": {"cell": {"a": 4.226, "b": 12.678, "c": 5.976}, "sites": [["Rh", "2a", 0, 0, 0], ["Rh", "4i", 0, 0.3326, 0], ["Rh", "4j", 0, 0.334, 0.5], ["Ir", "2d", 0, 0, 0.5], ["Zn", "4l", 0, 0.5, 0.2478], ["Zn", "8n", 0, 0.1671, 0.2501]], "relaxed_in": "r²SCAN", "starting_structure": "a calculated one from the Alexandria database"}, "values": {"filled_shells": {"Rh 4d": {"electrons_per_atom": 8.7, "centre_eV": -1.92, "lower_mark_eV": -4.7, "upper_mark_eV": -0.4}, "Ir 5d": {"electrons_per_atom": 8.5, "centre_eV": -2.18, "lower_mark_eV": -5.3, "upper_mark_eV": -0.4}, "Zn 3d": {"electrons_per_atom": 10.0, "centre_eV": -6.7, "lower_mark_eV": -7.1, "upper_mark_eV": -5.7}}, "states_at_the_fermi_level_per_eV_per_atom": 0.53, "mean_states_per_eV_per_atom_in_ranges_from_the_fermi_level": {"−1.5 to 0 eV": 1.31, "−0.3 to 0 eV": 0.99, "0 to 0.3 eV": 0.41, "0 to 1.5 eV": 0.25}, "shares_at_the_fermi_level_percent": {"Rh 4d": 62, "Ir 5d": 15, "Zn 3d": 3, "the rest": 20}, "states_at_the_fermi_level_per_eV_per_atom_of_its_element": {"Rh 4d": 0.78, "Ir 5d": 0.95, "Zn 3d": 0.027}}, "ground_state": {"method": "r²SCAN", "program": "our DFT code", "energy_above_hull_meV_per_atom": 15, "magnetic_order": "none"}, "notes_on_the_results": {"notes": ["Within 1.5 eV of the Fermi level the density of states, per eV and atom and averaged over about 0.1 eV, is highest (1.97) at −0.55 eV. It stays above half of that from −1.83 to −0.18 eV, which reaches beyond those 1.5 eV. Within 1.5 eV of the Fermi level it is lowest (0.13) at +1.25 eV."]}, "run_times": {"this_property": ["Our DFT code, r²SCAN single point with density of states (12 atoms, 486 k-points, 2,816-point k-mesh for the density of states): 47 s on 16 vCPUs (AMD EPYC)."]}}